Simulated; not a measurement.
{"formula": "Li3TiF6", "space_group": "C2/c", "property": "band gap and magnetic moments under pressure", "method": {"name": "r²SCAN+U (U = 1.4 eV on Ti), from cells of slightly less and more volume with the shape and atoms relaxed, at 0 K", "program": "dft", "known_error": "In our tests of r²SCAN on nine mostly stiff crystals without moments, the gap's dE/d ln V was on average 1.0 eV from the measured one and its dE/dP 7 meV per GPa, though a soft crystal's error per GPa can be many times that, and those tests say nothing of a magnet's slopes."}, "notes": ["The remaining notes are on the crystal's structure and ground state.", "In our tests on five chlorides and bromides, the gap in r²SCAN with a U was up to 1.5 eV too narrow. We have tested no fluoride, whose gap may be several eV too narrow.", "r²SCAN+U can choose the wrong magnetic order, or give one to a crystal that really has none.", "A U can give moments to a compound with one d electron that really has none, as it does the metal SrVO₃, and VO₂, whose ions really pair."], "caution": "Some of these results are doubtful; see the notes after them.", "structure": {"cell": {"a": 14.284, "b": 8.779, "c": 10.047, "beta": 97.86}, "sites": [["Li", "4e", 0, 0.1929, 0.25], ["Li", "8f", 0.0154, 0.3477, 0.5159], ["Li", "8f", 0.1414, 0.1555, 0.7815], ["Li", "8f", 0.1701, 0.3031, 0.0454], ["Li", "8f", 0.203, 0.1432, 0.428], ["Ti", "4a", 0, 0, 0], ["Ti", "8f", 0.1596, 0.4978, 0.2882], ["F", "8f", 0.0748, 0.1694, 0.4289], ["F", "8f", 0.075, 0.0005, 0.1729], ["F", "8f", 0.0772, 0.1713, 0.9385], ["F", "8f", 0.0801, 0.4897, 0.9366], ["F", "8f", 0.0857, 0.3346, 0.181], ["F", "8f", 0.0959, 0.3403, 0.6846], ["F", "8f", 0.2316, 0.3299, 0.8839], ["F", "8f", 0.2393, 0.3446, 0.3901], ["F", "8f", 0.2497, 0.0249, 0.8501]], "relaxed_in": "r²SCAN+U (U = 1.4 eV on Ti)", "starting_structure": "a calculated one from the Materials Project"}, "values": {"gap_slope_with_pressure_meV_per_GPa": -4.7, "gap_slope_with_log_volume_eV": 0.25, "least_direct_gap_slope_with_log_volume_eV": 0.22, "log_moment_slope_with_log_volume": 0.02, "hydrostatic_bulk_modulus_GPa": 52.4}, "ground_state": {"method": "r²SCAN+U", "program": "dft", "energy_above_hull_meV_per_atom": 2, "band_gap_eV": 2.14, "magnetic_order": "ferromagnetic", "kind_of_order_is_decided_in_this_method": false}, "notes_on_the_results": {"notes": ["With 2% less and more volume (steps of 0.02 in ln V), and the shape and atoms relaxed, in the same magnetic order, the pressure changes by +1.11 and −0.99 GPa, which is a bulk modulus of 52.4 GPa. Each 1% of volume changes a by 0.40%, b by 0.23% and c by 0.35%, and the angles too.", "The r²SCAN+U gap changes by −6 meV when squeezed and by +4 meV when stretched, so dE/d ln V is 0.25 eV and dE/dP is −4.7 meV per GPa.", "The least direct gap changes by −5 meV when squeezed and by +3 meV when stretched, so its dE/d ln V is 0.22 eV and its dE/dP is −4.1 meV per GPa.", "The integral of the spin density's size, which is 0.11 μB per atom, changes by −0.03% when squeezed and by +0.03% when stretched, so d ln m/d ln V is 0.02. The net moment doesn't change.", "A slope of under 1 eV in the volume is within the method's error, so even its sign is unsure.", "The remaining notes are on the crystal's structure and ground state.", "The magnetic order is undecided, since the lowest states are too close to rank with confidence."]}, "run_times": {"this_property": ["r²SCAN+U relaxation in a fixed cell, 7 runs (60 atoms, 72 k-points, spin-polarised): from 79 s (3 steps) to 4.7 min (5 steps) on 16 vCPUs, summing to 22 min.", "r²SCAN+U single point with band energies, 3 runs (60 atoms, 72 k-points, spin-polarised): from 66 s (bands at 29 k-points) to 1.8 min (bands at 28 k-points) on 16 vCPUs (Intel Xeon), summing to 4.2 min.", "Together these used 6.8 vCPU-hours."]}}